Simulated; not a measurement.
{"formula": "Mn9Au31", "space_group": "P4/m", "property": "relaxed structure and formation energy", "method": {"name": "r²SCAN", "program": "our DFT code", "known_error": "On magnetic metals in our tests, it missed measured formation enthalpies by 0.08 eV per atom and volumes by 2% on average. Its competing phases and elements may have used any of our builds. Put on one zero, their energies agreed within 0.13 meV per atom in nine of ten, but about one magnetic run in fifty ended in another state."}, "notes": ["A learned potential took the relaxation's first steps, and DFT finished it. No distortion of lower symmetry was looked for, except any that an order of spins or orbitals brings, so the crystal may be unstable against one.", "The values with spin–orbit coupling rest on a further run, with no atom moved and the spins started along c. All the others leave it out. In our tests on six compounds, our DFT code and VASP differed by 0.01 eV per atom on average in the coupling's effect on the formation energy.", "The hull is built from a list of measured and predicted phases of these elements, in the same method. Most of those were relaxed by a learned potential and then loosely by DFT, which in a few left the potential's cell as it was.", "In our tests the cohesive energies of 22 transition metals missed by 0.4 eV per atom on average, and a compound carries its elements' errors in proportion.", "The states at the Fermi level are averaged over about 0.1 eV.", "A label such as Mn1 counts that element's sites, in the structure's order.", "The formation energy is relative to antiferromagnetic δ-Mn (lower in r²SCAN than its usual form) and fcc Au.", "Our list of phases has no other structure of this formula, so none was compared.", "r²SCAN can give a metal moments that are too large, or that the real one lacks, and can choose the wrong order."], "caution": "Some of these results are doubtful; see the notes after them.", "structure": {"cell": {"a": 12.986, "c": 4.034}, "sites": [["Mn", "1a", 0, 0, 0], ["Mn", "4j", 0.2975, 0.3981, 0], ["Mn", "4k", 0.0502, 0.6517, 0.5], ["Au", "1c", 0.5, 0.5, 0], ["Au", "2e", 0, 0.5, 0], ["Au", "4j", 0.0986, 0.3027, 0], ["Au", "4j", 0.0987, 0.7989, 0], ["Au", "4j", 0.1994, 0.5997, 0], ["Au", "4k", 0.048, 0.1491, 0.5], ["Au", "4k", 0.1503, 0.4506, 0.5], ["Au", "4k", 0.2532, 0.2518, 0.5], ["Au", "4k", 0.3509, 0.5479, 0.5]], "relaxed_in": "r²SCAN", "before_relaxation": {"source": "a measured one from the Crystallography Open Database", "space_group": "P4/m", "cell": {"a": 12.6, "c": 4}, "sites": [["Mn", "1a", 0, 0, 0], ["Mn", "4j", 0.3, 0.4, 0], ["Mn", "4k", 0.05, 0.65, 0.5], ["Au", "1c", 0.5, 0.5, 0], ["Au", "2e", 0, 0.5, 0], ["Au", "4j", 0.1, 0.3, 0], ["Au", "4j", 0.1, 0.8, 0], ["Au", "4j", 0.2, 0.6, 0], ["Au", "4k", 0.05, 0.15, 0.5], ["Au", "4k", 0.15, 0.45, 0.5], ["Au", "4k", 0.25, 0.25, 0.5], ["Au", "4k", 0.35, 0.55, 0.5]]}}, "values": {"formation_energy_eV_per_atom": -0.212, "energy_above_hull_meV_per_atom": 6, "cohesive_energy_eV_per_atom": 3.59, "band_gap_eV": 0.0, "states_at_fermi_level_per_eV_per_atom": 0.31, "unenhanced_sommerfeld_coefficient_mJ_per_K2_per_mol_of_atoms": 0.72, "density_g_per_cm3": 16.11, "volume_Å3_per_atom": 17.01, "magnetic_order": "antiferromagnetic", "kind_of_order_is_decided_in_this_method": true, "net_moment_μB_per_formula_unit": 0.0, "formation_energy_with_spin_orbit_eV_per_atom": -0.222, "band_gap_with_spin_orbit_eV": 0.0, "states_at_fermi_level_with_spin_orbit_per_eV_per_atom": 0.31, "dimensions_of_bonding": 3, "is_polar": false, "nearest_neighbours_Å": {"Mn–Au": 2.83, "Au–Au": 2.86}, "neighbours": {"Mn1, Mn2 and Mn3": "12 Au at 2.83 to 2.94 Å [cuboctahedron]", "Au1, Au2, Au5 and Au9": "8 Au at 2.86 to 2.90 Å and 4 Mn at 2.88 to 2.94 Å [cuboctahedron]", "Au3, Au4, Au6 and Au8": "3 Mn at 2.83 to 2.91 Å and 9 Au at 2.86 to 2.98 Å [cuboctahedron]", "Au7": "4 Mn (2 at 2.86 and 2 at 2.92 Å) and 8 Au at 2.86 to 2.91 Å [cuboctahedron]"}, "lowest_mixture_of_other_formulas": [{"formula": "MnAu4", "space_group": "I4/m", "share_of_atoms": 0.812, "formation_energy_eV_per_atom": -0.199, "structure_is_from": "the Materials Project"}, {"formula": "MnAu2", "space_group": "I4/mmm", "share_of_atoms": 0.188, "formation_energy_eV_per_atom": -0.299, "structure_is_from": "the Materials Project"}], "energy_above_that_mixture_meV_per_atom": 6}, "measured": ["Measured at an unlisted temperature: a = 12.600 Å and c = 4.000 Å (Hiraga et al., Acta Crystallographica B, 1980; COD 2105394). The relaxed volume is 7.1% larger. In the measured cell, the relaxed fractional coordinates put every atom within 0.05 Å of its measured place.", "Measured: volume 15.88 Å³/atom (diffraction)."], "notes_on_the_results": {"notes": ["Its volume ends 7% larger than in the measured structure from which it began, which is beyond the usual error.", "The relaxed crystal is itself among the listed phases, one from the Materials Project, and the Materials Project or the COD lists a sample in its space group."]}, "run_times": {"relaxation_and_ground_state": ["The learned potential PET-OMat, first guess at the structure, which DFT may not use (40 atoms): 11 s on 4 vCPUs (AMD EPYC).", "Our DFT code, r²SCAN single point, 73 runs (spin-polarised): from 15 s (40 atoms, 16 k-points) to 2.4 min (80 atoms, 64 k-points) on 16 vCPUs, summing to 95 min.", "Our DFT code, r²SCAN relaxation, 3 runs (spin-polarised, 4 steps): from 65 s (40 atoms, 81 k-points) to 4.0 min (80 atoms, 64 k-points) on 16 vCPUs, summing to 7.4 min.", "Our DFT code, r²SCAN single point with band energies (80 atoms, 64 k-points, bands at 52 k-points, spin-polarised): 8.3 min on 16 vCPUs (AMD EPYC).", "Our DFT code, r²SCAN single point with density of states (80 atoms, 20 k-points, 160-point k-mesh for the density of states, spin-polarised): 3.6 min on 16 vCPUs (AMD EPYC).", "Our DFT code, r²SCAN+SOC single point with density of states (80 atoms, 20 k-points, 160-point k-mesh for the density of states): 21 min on 16 vCPUs (AMD EPYC).", "Together these used 36 vCPU-hours."]}}